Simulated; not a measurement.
{"formula": "Ir2Si3", "space_group": "P6_3/mmc", "property": "Mössbauer parameters", "of": {"nucleus": "193Ir"}, "method": {"name": "r²SCAN", "program": "dft", "known_error": "These runs use's own PAW data, which differ from the ground state's."}, "notes": ["Spin–orbit coupling is left out, which can move the gradients at and beside Ir. In our tests it moved some heavy elements' by next to nothing, and Bi's in Bi₂Se₃ by over half."], "values": {"sites": {"Ir": {"isomer_shift_mm_per_s": 1.03, "quadrupole_splitting_mm_per_s": -3.74, "Vzz_1e21_V_per_m2": -24.3, "asymmetry": 0, "Vzz_axis": "along c (towards a neighbouring Si)"}}}, "structure": {"cell": {"a": 3.779, "c": 12.289}, "sites": [["Ir", "4f", "1/3", "2/3", 0.1385], ["Si", "2b", 0, 0, 0.25], ["Si", "4f", "1/3", "2/3", 0.5591]], "relaxed_in": "r²SCAN", "starting_structure": "a calculated one from the Alexandria database"}, "ground_state": {"method": "r²SCAN", "program": "dft", "energy_above_hull_meV_per_atom": 111, "magnetic_order": "none"}, "notes_on_the_results": {"notes": ["The parameters are for atoms at rest. Velocities are for the γ ray of 73 keV. The splitting has the sign of eQVzz, for the ground level's tabulated quadrupole moment Q of +751 mb (Stone, IAEA, INDC(NDS)-0833, 2021).", "By Löwdin's projections in the DFT code, Ir's d orbitals hold 8.13 electrons, and dxy + dx²−y² − (dxz + dyz)/2 − dz² is +0.11, with z along the axis of Vzz. These counts move charge from anions to cations, so they compare only between sites with like neighbours, and to about 0.03 electron. A positive imbalance makes Vzz more positive, but uneven p orbitals, which aren't counted, often outweigh it.", "The isomer shift is against Ir metal, from the density at the nucleus by a straight line that is fitted to the measured shifts of 7 sites. So few sites make the known error itself unsure, and five of them are complex ions, which we calculated in salts of our own choice."]}, "run_times": {"this_property": ["r²SCAN single point with electric field gradients (10 atoms, 3,388 k-points): 46 s on 4 vCPUs (Intel Xeon).", "r²SCAN single point with electric field gradients on a coarser k-mesh as a check (10 atoms, 1,734 k-points): 38 s on 4 vCPUs (Intel Xeon).", "r²SCAN single point (10 atoms, 676 k-points): 11 s on 4 vCPUs (AMD EPYC).", "Together these used 6.3 vCPU-minutes."]}}